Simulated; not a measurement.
{"formula": "SiP", "space_group": "Cmc2_1", "property": "relaxed structure and ground state", "method": {"name": "LAK", "program": "VASP 6.6.1", "in_general": "The crystal is relaxed with density functional theory in VASP, a plane-wave PAW code, using LAK, a meta-GGA functional, with spin. DFT starts from a learned potential's guess (PET-MAD or PET-OMat) where that lies near the starting structure, and from the starting structure too where the guess goes far. A few collinear magnetic orders are tried wherever a moment survives, and the relaxation keeps the starting symmetry unless such an order lowers it. All this is at 0 K, for perfectly ordered crystals, without zero-point energy, spin–orbit coupling, a Hubbard U or long-range dispersion forces. VASP gives the energies, forces and stresses, and our own optimiser moves the atoms and the cell, with the stress corrected for the finite cutoff."}, "structure": {"cell": {"a": 3.544, "b": 20.694, "c": 14.404}, "sites": [["Si", "4a", 0, 0.0602, 0], ["Si", "4a", 0, 0.1705, 0.0405], ["Si", "4a", 0, 0.2023, 0.6087], ["Si", "4a", 0, 0.2059, 0.4462], ["Si", "4a", 0, 0.4329, 0.932], ["Si", "4a", 0, 0.4365, 0.0946], ["P", "4a", 0, 0.0006, 0.6338], ["P", "4a", 0, 0.1141, 0.3606], ["P", "4a", 0, 0.2314, 0.9069], ["P", "4a", 0, 0.31, 0.636], ["P", "4a", 0, 0.3447, 0.18], ["P", "4a", 0, 0.4594, 0.4044]], "relaxed_in": "LAK", "starting_structure": "a measured one from the Crystallography Open Database", "before_relaxation": {"space_group": "Cmc2_1", "cell": {"a": 3.526, "b": 20.563, "c": 13.666}, "sites": [["Si", "4a", 0, 0.06, 0], ["Si", "4a", 0, 0.1707, 0.0422], ["Si", "4a", 0, 0.2019, 0.6147], ["Si", "4a", 0, 0.2048, 0.443], ["Si", "4a", 0, 0.4326, 0.9279], ["Si", "4a", 0, 0.4358, 0.0994], ["P", "4a", 0, 0.0003, 0.6423], ["P", "4a", 0, 0.1138, 0.3497], ["P", "4a", 0, 0.231, 0.9001], ["P", "4a", 0, 0.3104, 0.6447], ["P", "4a", 0, 0.3445, 0.1928], ["P", "4a", 0, 0.4588, 0.3975]]}}, "values": {"volume_Å3_per_atom": 22.01, "density_g_per_cm3": 2.23, "formation_energy_eV_per_atom": -0.174, "band_gap_eV": 1.82, "least_direct_gap_eV": 1.9, "magnetic_order": "none"}, "measured": ["Measured at an unlisted temperature: a = 3.526 Å, b = 20.563 Å and c = 13.666 Å (Li et al., CrystEngComm, 2017; COD 7229436). The relaxed volume is 6.6% larger. In the measured cell, the relaxed fractional coordinates put every atom within 0.17 Å of its measured place."], "notes_on_the_results": {"notes": ["Relaxed SiP: space group Cmc2_1, 24 atoms in the primitive cell, 22.01 Å³ per atom, 2.23 g/cm³", "Neighbours: Si1, Si2, Si3, Si4, Si5 and Si6 have 3 P at 2.26 to 2.30 Å and 1 Si at 2.34 to 2.36 Å [SiP₃, with angles of 102, 103, 110 and 114°]. P1, P2, P3, P4, P5 and P6 have 3 Si at 2.26 to 2.30 Å.", "The strongest bonds, judged by their lengths, form layers, and the shortest contact between those is P–P at 4.01 Å.", "Formation energy: −0.174 eV per atom, from Si (space group Fd-3m) and black P (space group Cmce; measured enthalpies usually start from red P or else from white P, which lies higher).", "Magnetism: no moments survive from a start with parallel spins.", "Band gap (LAK): 1.82 eV, indirect, from a point near k = (0.07, 0.06, 0) to a point near k = (0.36, 0.96, 0). The least direct gap is 1.90 eV, at Γ. Here k is in the reciprocal axes of the conventional cell."]}, "run_times": {"this_calculation": ["VASP, LAK single point (24 atoms, 10 k-points, spin-polarised, light settings): 6.6 min on 4 vCPUs (AMD EPYC).", "The learned potential PET-OMat, finite-difference Hessian to precondition DFT's relaxation, 2 runs (24 atoms): 11 to 12 s each on 4 vCPUs (Intel Xeon).", "VASP, LAK relaxation, 2 runs (24 atoms): 4.4 min (10 k-points, 6 steps) and 7.2 min (81 k-points, 4 steps) on 16 vCPUs (AMD EPYC).", "VASP, LAK single point with band energies (24 atoms, 20 k-points, bands at 133 k-points): 13 min on 16 vCPUs (AMD EPYC).", "Together these used 7.0 vCPU-hours."]}}